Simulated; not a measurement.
{"formula": "Mg3Rh3Zn", "space_group": "Cmmm", "property": "Bader charges", "method": {"name": "r²SCAN, with Bader's analysis of the density", "program": "our DFT code", "known_error": "In our tests on over 100 crystals, our DFT code's and VASP's mean charges of an element differed by 0.01 e in the median, and by about 0.3 e at most, in perchlorates, where our DFT code's match a calculation with all the electrons."}, "notes": ["Sites are numbered by element in the order of the structure's list, and are given only where an element's atoms differ by 0.05 e or more.", "A Bader charge is not an oxidation state: in a salt it's usually smaller, and in an alloy it also counts how the atoms share the space.", "Our own script averages the atoms' charges, and gives any maximum of the density on a bond between two like atoms of a non-metal or metalloid to those atoms.", "Electrons between the atoms, as in an electride, count as an atom's unless the density has a maximum there."], "values": {"mean_charges_e": {"Mg": 1.54, "Rh": -1.58, "Zn": 0.14}, "charges_of_unlike_sites_e": {"Rh1": -1.31, "Rh2": -1.72}, "mean_basin_volumes_Å3": {"Mg": 6.4, "Rh": 26.2, "Zn": 15.6}}, "structure": {"cell": {"a": 8.479, "b": 8.814, "c": 6.058}, "sites": [["Mg", "4g", 0.2476, 0, 0], ["Mg", "4h", 0.2712, 0, 0.5], ["Mg", "4i", 0, 0.2438, 0], ["Rh", "4k", 0, 0, 0.2627], ["Rh", "8m", 0.25, 0.25, 0.2586], ["Zn", "4j", 0, 0.2405, 0.5]], "relaxed_in": "r²SCAN", "starting_structure": "a calculated one from the Alexandria database"}, "ground_state": {"method": "r²SCAN", "program": "our DFT code", "energy_above_hull_meV_per_atom": 45, "magnetic_order": "none"}, "run_times": {"this_property": ["Our DFT code, r²SCAN single point with Bader charges (14 atoms, 384 k-points): 14 s on 16 vCPUs (AMD EPYC)."]}}